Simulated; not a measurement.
{"material": "amorphous SiO₂/largely crystalline HfO₂ with an oxide layer of 75% Ba and 25% W", "family": "dipole layers between amorphous silica and largely crystalline hafnia", "design": {"dopant": "W", "codopant": "Ba", "share": 75}, "added_cations_1e14_per_cm2": {"Ba": 5.44, "W": 1.81}, "method": "Learned potentials made this structure. NEP89 quenched the two films, and PET-MAD relaxed them, and then, with every mass set to 25 u, melted the middle of the stack at 5000 K, held it at 3200 K for 4.5 ps, cooled it to 1400 K in 9 ps and then to 100 K, and relaxed it. r²SCAN at 500 eV (PAW, Γ point, dipole correction) then relaxed it for up to 12 steps, towards 0.12 eV/Å. Atoms tagged 0 stayed where the potentials put them, and those tagged 2 moved as one body. The undoped stacks' and crystalline oxides' values were calculated beforehand in the DFT code, with the same PAW files. A threshold shift is the vacuum step of a blank, which is the same stack with a layer of HfO₂, less this stack's.", "check_against_measurements": "This method missed its check: for six elements, differences between mean shifts were 0.32 V off, where 0.25 was allowed and predicting no change gives 0.44. That supports a large change's direction, and not its size. The other quantities are unchecked. No measured shift was compared for Ba. No measured shift was compared for W.", "limits": "There is no silicon channel, gate metal or fixed charge, and the layer was put at the interface by hand. The potentials have no explicit long-range electrostatics. PET-MAD's energies favour large dipoles more than r²SCAN's do, so it probably exaggerates differences between layers. The slab's free faces can set its gap. The melt's height is fixed by an assumed volume for each oxide, which the added thickness mostly repeats.", "note": "This is one small glass. Its step scatters from glass to glass by 0.6 to 1.2 V, depending on the layer, so only the mean of many is a prediction. A state's shares are as the DFT code divides it among the atoms, and another division would give other shares.", "zero_of_the_shifts": "The blank only adds HfO₂ to HfO₂, which should shift nothing, yet its vacuum step lies 0.26 ± 0.05 V from that of the stack with no layer, for an unknown cause. So the zero of these shifts is unsure by about that much, and those from the blank were mostly more negative than the measured ones.", "threshold_shift_of_all_cells_V": {"mean": -1.109, "standard_error": 0.077, "cells": 126, "mean_from_the_stack_with_no_layer": -0.844}, "r2SCAN": {"vacuum_step_hafnia_less_silica_eV": -0.004, "slab_gap_eV": 3.719, "highest_filled_state_shares": {"O": 0.94, "Si": 0.0, "Hf": 0.04, "Ba": 0.02, "W": 0.0}, "lowest_empty_state_shares": {"O": 0.4, "Si": 0.0, "Hf": 0.06, "Ba": 0.03, "W": 0.51}, "threshold_shift_V": -1.581, "largest_force_left_eV_per_angstrom": 0.375, "dopants": {"Ba": {"effective_coordination_number": 6.04, "oxygen_bond_angstrom": 2.766, "share_of_its_oxygens_on_Si": 0.24, "share_of_its_oxygens_on_Hf": 0.67}, "W": {"effective_coordination_number": 4.21, "oxygen_bond_angstrom": 1.811, "share_of_its_oxygens_on_Si": 0.0, "share_of_its_oxygens_on_Hf": 0.56}}, "Si_O_Si_bridges": 46, "oxygens_on_one_Si": 4, "O_O_bonds": 0}, "structure_from_the_learned_potentials": {"cell_angstrom": [10.5, 10.5, 30.0], "elements": "O O Si O O O O Si O O O Si O O O Si O Si Si O O O O O O O Si O Si Si O O O Si O O Si O Si O Si O O O O Si O O Si O Si O O O O Si O O Si O O Si Si O O Si Si O Si Si O O O Hf O Hf O Hf Hf Hf Hf Hf O O O O O Hf O O O O O O O Hf O Hf O Hf O Hf O O Hf O Hf O Hf O O O Hf O O O O Hf O O O O O Hf O Hf Hf O O O Hf O Hf O O O O Hf O Hf O O O O O O Ba O O O O W W Ba Ba O O Ba O O Ba O O Ba", "tags": "01110110011110011111010011011001010100000110011000001100011110110000110111122212122222121112121122212221112212111122212212121121121111112222212111111111111111111111", "positions_angstrom": [[8.967, 6.445, 8.246], [9.228, 2.387, 10.552], [0.725, 3.411, 13.318], [5.019, 6.672, 9.859], [9.405, 0.626, 8.132], [8.586, 6.403, 12.483], [9.154, 5.044, 10.34], [9.169, 3.607, 6.377], [5.308, 5.463, 5.418], [6.49, 1.979, 10.649], [7.271, 8.926, 12.316], [7.403, 7.389, 11.882], [3.785, 7.909, 11.733], [7.286, 8.563, 8.009], [1.901, 3.538, 7.659], [0.331, 2.063, 10.762], [9.781, 9.494, 12.69], [1.982, 4.266, 9.055], [9.684, 10.327, 9.484], [2.928, 9.511, 9.839], [4.008, 9.13, 7.498], [3.543, 4.713, 9.208], [6.119, 5.39, 7.851], [0.86, 5.498, 8.919], [4.71, 0.041, 11.48], [8.001, 1.096, 12.644], [3.455, 10.267, 8.494], [7.918, 3.724, 12.258], [3.429, 9.512, 11.425], [6.698, 5.622, 6.299], [3.082, 10.198, 5.337], [0.485, 0.56, 10.148], [2.336, 0.606, 7.67], [8.419, 10.062, 12.135], [7.866, 4.524, 5.952], [0.551, 2.053, 12.365], [9.377, 0.523, 6.505], [7.292, 7.122, 5.943], [1.704, 3.716, 6.056], [3.676, 7.601, 5.203], [1.979, 0.696, 6.075], [2.237, 9.786, 12.413], [6.046, 6.612, 12.241], [3.804, 6.419, 7.383], [4.608, 0.813, 9.017], [3.817, 3.672, 12.44], [8.432, 10.355, 10.505], [8.884, 2.026, 6.053], [8.414, 7.812, 8.92], [9.402, 3.874, 7.962], [4.685, 5.792, 8.574], [0.396, 0.261, 5.928], [1.329, 3.2, 10.128], [3.898, 5.213, 11.854], [2.661, 4.949, 5.493], [9.754, 5.168, 8.867], [0.123, 4.007, 5.695], [0.001, 4.654, 12.474], [7.874, 2.242, 11.466], [4.811, 3.356, 13.658], [7.726, 7.432, 10.305], [7.172, 8.71, 6.376], [9.008, 4.918, 11.928], [4.023, 2.591, 11.192], [8.358, 9.813, 6.007], [4.127, 9.036, 5.882], [3.829, 6.07, 5.8], [2.122, 2.226, 5.499], [4.65, 6.577, 11.44], [4.956, 1.38, 10.565], [5.762, 9.239, 5.71], [9.792, 8.717, 9.166], [7.35, 1.243, 20.472], [5.452, 2.372, 17.862], [9.865, 1.659, 19.758], [3.925, 9.412, 23.262], [0.424, 5.531, 24.742], [2.172, 1.576, 24.366], [4.264, 5.276, 17.631], [7.421, 4.168, 23.272], [5.831, 5.185, 20.61], [2.174, 6.828, 24.37], [9.163, 5.579, 22.791], [7.425, 7.976, 24.797], [9.161, 0.328, 22.779], [0.423, 7.974, 24.793], [3.572, 3.172, 17.644], [0.423, 4.165, 23.268], [6.899, 7.746, 17.303], [2.836, 4.928, 15.843], [7.396, 9.327, 21.125], [5.676, 8.298, 22.982], [3.908, 4.338, 21.131], [2.172, 5.578, 22.787], [0.455, 9.677, 21.17], [10.488, 7.976, 18.269], [7.42, 2.723, 24.795], [7.422, 9.414, 23.263], [9.17, 3.052, 22.979], [9.31, 5.609, 20.496], [9.172, 8.298, 22.978], [0.422, 9.413, 23.264], [7.417, 0.281, 24.737], [0.895, 6.617, 16.897], [7.286, 7.968, 19.367], [6.077, 3.715, 19.283], [9.169, 1.578, 24.365], [5.671, 3.052, 22.981], [2.159, 8.643, 20.533], [5.674, 5.58, 22.789], [3.757, 9.798, 21.121], [1.677, 9.042, 18.678], [8.118, 2.838, 19.437], [8.249, 5.957, 15.4], [3.924, 0.278, 24.735], [2.174, 3.049, 22.976], [0.423, 2.722, 24.788], [9.124, 0.056, 20.609], [5.67, 0.329, 22.777], [3.923, 7.973, 24.793], [7.682, 4.179, 21.123], [2.173, 8.299, 22.978], [5.525, 4.165, 16.513], [5.674, 6.827, 24.375], [5.774, 9.266, 19.083], [3.771, 2.993, 15.484], [5.671, 1.574, 24.365], [5.439, 6.284, 19.014], [5.111, 1.517, 16.054], [0.415, 0.281, 24.735], [5.652, 0.047, 20.56], [9.399, 4.297, 19.022], [2.223, 5.508, 20.603], [9.013, 9.267, 19.051], [3.33, 7.114, 20.735], [0.503, 4.432, 21.155], [7.42, 5.532, 24.753], [9.172, 6.829, 24.374], [3.92, 2.721, 24.795], [3.923, 4.165, 23.269], [2.17, 0.326, 22.783], [7.405, 6.6, 20.796], [3.923, 5.531, 24.744], [0.631, 6.986, 20.176], [2.348, 8.659, 15.647], [7.15, 8.572, 14.788], [7.483, 3.372, 15.094], [9.604, 8.486, 16.385], [10.423, 3.228, 14.667], [2.344, 3.641, 13.184], [4.649, 1.236, 19.325], [2.256, 6.851, 15.701], [8.042, 7.629, 15.931], [4.719, 9.42, 16.707], [2.221, 1.771, 20.471], [7.519, 2.251, 17.637], [1.726, 6.612, 14.031], [0.786, 3.759, 17.13], [2.529, 5.191, 18.713], [4.003, 6.963, 16.517], [0.853, 7.602, 11.867], [2.222, 1.902, 15.532], [8.951, 6.774, 18.773], [0.908, 0.065, 14.489]]}, "structure_after_r2SCAN": {"cell_angstrom": [10.5, 10.5, 30.0], "elements": "O O Si O O O O Si O O O Si O O O Si O Si Si O O O O O O O Si O Si Si O O O Si O O Si O Si O Si O O O O Si O O Si O Si O O O O Si O O Si O O Si Si O O Si Si O Si Si O O O Hf O Hf O Hf Hf Hf Hf Hf O O O O O Hf O O O O O O O Hf O Hf O Hf O Hf O O Hf O Hf O Hf O O O Hf O O O O Hf O O O O O Hf O Hf Hf O O O Hf O Hf O O O O Hf O Hf O O O O O O Ba O O O O W W Ba Ba O O Ba O O Ba O O Ba", "tags": "01110110011110011111010011011001010100000110011000001100011110110000110111122212122222121112121122212221112212111122212212121121121111112222212111111111111111111111", "positions_angstrom": [[8.967, 6.445, 8.246], [9.263, 2.375, 10.561], [0.873, 3.342, 13.284], [5.089, 6.652, 9.848], [9.405, 0.626, 8.132], [8.621, 6.362, 12.504], [9.222, 5.036, 10.362], [9.169, 3.607, 6.377], [5.308, 5.463, 5.418], [6.556, 1.902, 10.645], [7.479, 8.949, 12.494], [7.496, 7.442, 11.946], [3.766, 7.839, 11.668], [7.286, 8.563, 8.009], [1.901, 3.538, 7.659], [0.368, 2.045, 10.737], [10.003, 9.657, 12.8], [1.98, 4.275, 9.055], [9.727, 10.311, 9.48], [2.934, 9.516, 9.837], [4.008, 9.13, 7.498], [3.536, 4.732, 9.21], [6.119, 5.39, 7.851], [0.86, 5.498, 8.919], [4.794, -0.052, 11.44], [8.088, 1.125, 12.687], [3.455, 10.267, 8.494], [7.918, 3.72, 12.232], [3.476, 9.463, 11.405], [6.698, 5.622, 6.299], [3.082, 10.198, 5.337], [0.544, 0.565, 10.085], [2.336, 0.606, 7.67], [8.605, 10.103, 12.243], [7.866, 4.524, 5.952], [0.627, 2.018, 12.327], [9.377, 0.523, 6.505], [7.292, 7.122, 5.943], [1.704, 3.716, 6.056], [3.676, 7.601, 5.203], [1.979, 0.696, 6.075], [2.36, 9.771, 12.465], [6.089, 6.755, 12.272], [3.804, 6.419, 7.383], [4.608, 0.813, 9.017], [3.946, 3.618, 12.456], [8.558, 10.32, 10.594], [8.884, 2.026, 6.053], [8.414, 7.812, 8.92], [9.402, 3.874, 7.962], [4.685, 5.792, 8.574], [0.396, 0.261, 5.928], [1.341, 3.205, 10.114], [4.135, 5.138, 11.855], [2.661, 4.949, 5.493], [9.754, 5.168, 8.867], [0.123, 4.007, 5.695], [-0.036, 4.583, 12.623], [7.912, 2.222, 11.482], [4.912, 3.241, 13.672], [7.785, 7.505, 10.355], [7.172, 8.71, 6.376], [9.034, 4.888, 11.938], [4.104, 2.525, 11.207], [8.358, 9.813, 6.007], [4.127, 9.036, 5.882], [3.829, 6.07, 5.8], [2.122, 2.226, 5.499], [4.73, 6.563, 11.439], [5.014, 1.318, 10.568], [5.762, 9.239, 5.71], [9.794, 8.721, 9.092], [8.317, 1.376, 20.584], [6.32, 2.452, 17.94], [10.806, 1.855, 19.823], [4.903, 9.588, 23.376], [1.402, 5.707, 24.856], [3.15, 1.752, 24.479], [4.888, 5.258, 17.668], [8.399, 4.344, 23.386], [6.696, 5.295, 20.643], [3.152, 7.004, 24.484], [10.141, 5.755, 22.904], [8.403, 8.152, 24.911], [10.139, 0.504, 22.893], [1.401, 8.15, 24.906], [4.356, 3.14, 17.83], [1.401, 4.341, 23.381], [7.867, 7.835, 17.45], [3.503, 4.875, 15.928], [8.441, 9.486, 21.224], [6.654, 8.474, 23.095], [4.825, 4.46, 21.239], [3.15, 5.754, 22.9], [1.441, 9.856, 21.273], [11.545, 8.153, 18.452], [8.398, 2.899, 24.908], [8.4, 9.59, 23.376], [10.148, 3.228, 23.092], [10.213, 5.719, 20.607], [10.15, 8.474, 23.092], [1.4, 9.589, 23.377], [8.395, 0.457, 24.85], [1.774, 6.686, 17.083], [8.4, 8.242, 19.474], [6.978, 3.717, 19.438], [10.147, 1.754, 24.478], [6.649, 3.228, 23.094], [3.17, 8.797, 20.714], [6.652, 5.756, 22.902], [4.767, 9.932, 21.255], [2.802, 9.174, 18.797], [8.984, 2.974, 19.529], [9.464, 5.716, 15.978], [4.902, 0.454, 24.849], [3.152, 3.225, 23.089], [1.401, 2.898, 24.901], [10.147, 0.269, 20.743], [6.648, 0.505, 22.89], [4.901, 8.149, 24.906], [8.633, 4.341, 21.217], [3.151, 8.475, 23.092], [6.221, 4.157, 16.59], [6.652, 7.003, 24.489], [6.743, 9.327, 19.253], [4.389, 2.879, 15.666], [6.649, 1.75, 24.479], [6.04, 6.154, 19.028], [5.819, 1.487, 16.203], [1.393, 0.457, 24.849], [6.634, 0.162, 20.684], [10.24, 4.456, 19.117], [3.153, 5.671, 20.724], [10.101, 9.487, 19.152], [4.316, 7.25, 20.848], [1.429, 4.614, 21.266], [8.398, 5.708, 24.866], [10.15, 7.005, 24.488], [4.898, 2.897, 24.908], [4.901, 4.341, 23.383], [3.148, 0.502, 22.896], [8.257, 6.733, 20.719], [4.901, 5.707, 24.858], [1.634, 7.193, 20.32], [3.014, 8.674, 15.625], [8.452, 8.06, 14.77], [8.197, 3.428, 15.201], [10.593, 8.566, 16.559], [10.816, 3.012, 14.718], [2.416, 3.684, 13.006], [5.601, 1.259, 19.398], [2.982, 6.877, 15.748], [9.143, 7.463, 16.228], [5.192, 9.475, 17.162], [3.216, 2.067, 20.439], [8.394, 2.397, 17.684], [2.266, 6.525, 14.156], [1.336, 3.907, 17.13], [3.221, 5.149, 18.851], [4.728, 6.97, 16.506], [0.936, 7.573, 12.301], [2.803, 1.852, 15.753], [9.999, 6.964, 18.883], [1.316, 0.137, 14.663]]}, "run_times": ["melt and quench of 2 cells with the learned potential PET-MAD, 64 runs (164 atoms): 1,806 to 5,911 s each on 4 vCPUs (AMD EPYC, Intel Xeon).", "r²SCAN relaxation, 127 runs (164 atoms): 127 to 850 s each on 16 vCPUs (AMD EPYC, Intel Xeon).", "HSE06 single point, 4 runs (164 atoms): 457 to 719 s each on 16 vCPUs (AMD EPYC)."]}